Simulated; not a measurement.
{"formula": "Hf2ZrCu4Si4", "space_group": "Immm", "property": "relaxed structure and formation energy", "method": {"name": "r²SCAN", "program": "dft", "known_error": "On alloys and other crystals with few anions or none in our tests, it missed measured formation enthalpies by 0.05 eV per atom and volumes by 1.5% on average. Its competing phases and elements may have used any of our builds. Put on one zero, their energies agreed within 0.13 meV per atom in nine of ten, but about one magnetic run in fifty ended in another state."}, "notes": ["A learned potential took the relaxation's first steps, and DFT finished it. No distortion of lower symmetry was looked for, except any that an order of spins or orbitals brings, so the crystal may be unstable against one.", "The values with spin–orbit coupling rest on a further run, with no atom moved. All the others leave it out.", "The hull is built from a list of measured and predicted phases of these elements, in the same method. Most of those were relaxed by a learned potential and then loosely by DFT, which in a few left the potential's cell as it was.", "In our tests the cohesive energies of 22 transition metals missed by 0.4 eV per atom on average, and a compound carries its elements' errors in proportion.", "The states at the Fermi level are averaged over about 0.1 eV.", "A label such as Si1 counts that element's sites, in the structure's order.", "The formation energy is relative to hcp Hf, ω-Zr (lower in r²SCAN than its usual form), fcc Cu and diamond Si.", "Our list of phases has no other structure of this formula, so none was compared."], "values": {"formation_energy_eV_per_atom": -0.572, "energy_above_hull_meV_per_atom": 4, "cohesive_energy_eV_per_atom": 5.36, "band_gap_eV": 0.0, "states_at_fermi_level_per_eV_per_atom": 0.4, "unenhanced_sommerfeld_coefficient_mJ_per_K2_per_mol_of_atoms": 0.94, "density_g_per_cm3": 8.41, "volume_Å3_per_atom": 14.62, "magnetic_order": "none", "formation_energy_with_spin_orbit_eV_per_atom": -0.571, "band_gap_with_spin_orbit_eV": 0.0, "states_at_fermi_level_with_spin_orbit_per_eV_per_atom": 0.4, "dimensions_of_bonding": 3, "is_polar": false, "nearest_neighbours_Å": {"Cu–Si": 2.33, "Zr–Si": 2.77, "Hf–Si": 2.81}, "neighbours": {"Hf": "6 Si (4 at 2.81 and 2 at 2.84 Å), 6 Cu (4 at 2.82 and 2 at 2.93 Å), 1 Hf at 3.23 Å and 2 Zr at 3.56 Å [2 more Si at 3.39 Å]", "Zr": "6 Si (4 at 2.77 and 2 at 2.81 Å), 8 Cu at 3.19 Å and 4 Hf at 3.56 Å", "Cu": "4 Si (1 at 2.33, 2 at 2.38 and 1 at 2.44 Å), 3 Cu (1 at 2.45 and 2 at 2.94 Å), 3 Hf (2 at 2.82 and 1 at 2.93 Å) and 2 Zr at 3.19 Å", "Si1": "2 Cu at 2.33 Å, 1 Si at 2.41 Å, 2 Zr at 2.77 Å and 4 Hf at 2.81 Å", "Si2": "6 Cu (4 at 2.38 and 2 at 2.44 Å), 1 Zr at 2.81 Å and 2 Hf at 2.84 Å"}, "shortest_distances_of_other_pairs_Å": {"Zr–Zr": 3.9}, "lowest_mixture_of_other_formulas": [{"formula": "HfCuSi", "space_group": "Pnma", "share_of_atoms": 0.545, "formation_energy_eV_per_atom": -0.64, "structure_is_from": "the Materials Project"}, {"formula": "ZrCu2Si2", "space_group": "I4/mmm", "share_of_atoms": 0.455, "formation_energy_eV_per_atom": -0.5, "structure_is_from": "Alexandria"}], "energy_above_that_mixture_meV_per_atom": 4}, "structure": {"cell": {"a": 3.9, "b": 6.353, "c": 12.98}, "sites": [["Hf", "4i", 0, 0, 0.3755], ["Zr", "2b", 0, 0.5, 0.5], ["Cu", "8l", 0, 0.1928, 0.1701], ["Si", "4g", 0, 0.3101, 0], ["Si", "4j", 0.5, 0, 0.2165]], "relaxed_in": "r²SCAN", "before_relaxation": {"source": "a calculated one from the Open Quantum Materials Database", "space_group": "Immm", "cell": {"a": 3.918, "b": 6.385, "c": 13.054}, "sites": [["Hf", "4i", 0, 0, 0.3757], ["Zr", "2b", 0, 0.5, 0.5], ["Cu", "8l", 0, 0.1931, 0.1694], ["Si", "4g", 0, 0.3107, 0], ["Si", "4j", 0.5, 0, 0.2165]]}}, "notes_on_the_results": {"notes": ["The relaxed crystal is itself among the listed phases, one from OQMD.", "No lower state came from starting with parallel or opposed spins."]}, "run_times": {"relaxation_and_ground_state": ["The learned potential PET-MAD, first guess at the structure, which DFT may not use (11 atoms): 14 s on 4 vCPUs (AMD EPYC).", "r²SCAN single point, 8 runs (11 atoms): from 10 s (192 k-points, light settings) to 23 s (192 k-points, spin-polarised, light settings) on 4 vCPUs (AMD EPYC), summing to 2.0 min.", "r²SCAN single point, 5 runs: from 12 s (11 atoms, 648 k-points) to 25 s (22 atoms, 144 k-points, spin-polarised, light settings) on 16 vCPUs (AMD EPYC), summing to 96 s.", "r²SCAN relaxation, 2 runs (11 atoms): 11 s (240 k-points, 5 steps) and 18 s (648 k-points, 3 steps) on 16 vCPUs (AMD EPYC).", "r²SCAN single point with band energies (11 atoms, 288 k-points, bands at 210 k-points): 14 s on 16 vCPUs (AMD EPYC).", "r²SCAN single point with density of states (11 atoms, 135 k-points, 1,080-point k-mesh for the density of states): 13 s on 16 vCPUs (AMD EPYC).", "r²SCAN+SOC single point with density of states (11 atoms, 135 k-points, 1,080-point k-mesh for the density of states): 35 s on 16 vCPUs (AMD EPYC).", "Together these used 59 vCPU-minutes."]}}